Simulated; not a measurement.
{"formula": "TaAu3", "space_group": "P-6m2", "property": "relaxed structure and formation energy", "method": {"name": "r²SCAN", "program": "our DFT code", "known_error": "On alloys and other crystals with few anions or none in our tests, it missed measured formation enthalpies by 0.05 eV per atom and volumes by 1.5% on average. Its competing phases and elements may have used any of our builds. Put on one zero, their energies agreed within 0.13 meV per atom in nine of ten, but about one magnetic run in fifty ended in another state."}, "notes": ["A learned potential took the relaxation's first steps, and DFT finished it. No distortion of lower symmetry was looked for, except any that an order of spins or orbitals brings, so the crystal may be unstable against one.", "The values with spin–orbit coupling rest on a further run, with no atom moved. All the others leave it out. In our tests on six compounds, our DFT code and VASP differed by 0.01 eV per atom on average in the coupling's effect on the formation energy.", "The hull is built from a list of measured and predicted phases of these elements, in the same method. Most of those were relaxed by a learned potential and then loosely by DFT, which in a few left the potential's cell as it was.", "In our tests the cohesive energies of 22 transition metals missed by 0.4 eV per atom on average, and a compound carries its elements' errors in proportion.", "The states at the Fermi level are averaged over about 0.1 eV.", "A label such as Au1 counts that element's sites, in the structure's order.", "The formation energy is relative to bcc Ta and fcc Au."], "values": {"formation_energy_eV_per_atom": -0.013, "energy_above_hull_meV_per_atom": 63, "cohesive_energy_eV_per_atom": 4.57, "band_gap_eV": 0.0, "states_at_fermi_level_per_eV_per_atom": 0.43, "unenhanced_sommerfeld_coefficient_mJ_per_K2_per_mol_of_atoms": 1.01, "density_g_per_cm3": 18.16, "volume_Å3_per_atom": 17.64, "magnetic_order": "none", "formation_energy_with_spin_orbit_eV_per_atom": -0.023, "band_gap_with_spin_orbit_eV": 0.0, "states_at_fermi_level_with_spin_orbit_per_eV_per_atom": 0.43, "dimensions_of_bonding": 3, "is_polar": false, "nearest_neighbours_Å": {"Ta–Au": 2.84, "Au–Au": 2.94}, "neighbours": {"Ta": "6 Au at 2.84 Å and 6 Ta at 2.94 Å [anticuboctahedron]", "Au1": "12 Au (6 at 2.94 and 6 at 2.97 Å) [anticuboctahedron]", "Au2": "3 Ta at 2.84 Å and 9 Au (6 at 2.94 and 3 at 2.97 Å) [anticuboctahedron]"}, "lowest_mixture_of_other_formulas": [{"formula": "TaAu4", "space_group": "I4/mmm", "share_of_atoms": 0.875, "formation_energy_eV_per_atom": -0.062, "structure_is_from": "Alexandria"}, {"formula": "Ta3Au2", "space_group": "I4/mmm", "share_of_atoms": 0.125, "formation_energy_eV_per_atom": -0.172, "structure_is_by_analogy": true}], "energy_above_that_mixture_meV_per_atom": 63}, "structure": {"cell": {"a": 2.941, "c": 9.42}, "sites": [["Ta", "1a", 0, 0, 0], ["Au", "1b", 0, 0, 0.5], ["Au", "2h", "1/3", "2/3", 0.2419]], "relaxed_in": "r²SCAN", "before_relaxation": {"source": "a calculated one from the Alexandria database", "space_group": "P-6m2", "cell": {"a": 2.971, "c": 9.456}, "sites": [["Ta", "1a", 0, 0, 0], ["Au", "1b", 0, 0, 0.5], ["Au", "2h", "1/3", "2/3", 0.2418]]}}, "notes_on_the_results": {"notes": ["Another structure of this formula, one from Alexandria in space group P4/mmm, lies 61 meV per atom below the crystal. That structure has a formation energy of −0.074 eV per atom and 17.5 Å³ per atom, and is listed with 4 atoms in its primitive cell. On its own mesh of k-points, that structure's gap is zero in r²SCAN.", "No lower state came from starting with parallel or opposed spins."]}, "run_times": {"relaxation_and_ground_state": ["The learned potential PET-MAD, first guess at the structure, which DFT may not use (4 atoms): 12 s on 4 vCPUs (AMD EPYC).", "Our DFT code, r²SCAN single point, 8 runs: from 6 s (4 atoms, 192 k-points, spin-polarised) to 35 s (8 atoms, 288 k-points, spin-polarised, light settings) on 4 vCPUs (Intel Xeon), summing to 2.2 min.", "Our DFT code, r²SCAN relaxation (4 atoms, 588 k-points, 6 steps): 18 s on 4 vCPUs (Intel Xeon).", "Our DFT code, r²SCAN relaxation (4 atoms, 3,703 k-points, 6 steps): 8 s on 16 vCPUs (AMD EPYC).", "Our DFT code, r²SCAN single point with band energies (4 atoms, 845 k-points, bands at 226 k-points): 14 s on 4 vCPUs (Intel Xeon).", "Our DFT code, r²SCAN single point with density of states (4 atoms, 2,178 k-points): 23 s on 4 vCPUs (Intel Xeon).", "Our DFT code, r²SCAN+SOC single point with density of states (4 atoms, 2,178 k-points): 9 s on 16 vCPUs (AMD EPYC).", "Together these used 18 vCPU-minutes."]}}